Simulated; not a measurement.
{"formula": "ZrV2Al4", "space_group": "I4/mmm", "property": "magnetic moments under pressure", "method": {"name": "r²SCAN, from cells of slightly less and more volume with the shape and atoms relaxed, at 0 K", "program": "dft", "known_error": "In our tests of r²SCAN on three strongly magnetic metals, the net moment's fall with pressure was within 12% of the measured one in two of them, but three times too small in YFe₂, and in 29 crystals whose d ln m/d ln V was 1 or more, another meta-GGA found no magnetic order in half, and typically differed by a factor of two in the rest."}, "caution": "The crystal's structure or ground state is in some doubt; see the notes after the results.", "values": {"log_moment_slope_with_log_volume": 2.24, "hydrostatic_bulk_modulus_GPa": 121}, "structure": {"cell": {"a": 6.582, "c": 5.178}, "sites": [["Zr", "2a", 0, 0, 0], ["V", "4d", 0, 0.5, 0.25], ["Al", "8h", 0.3028, 0.3028, 0]], "relaxed_in": "r²SCAN", "starting_structure": "a calculated one, made by putting other elements into a structure from the Materials Project or the Crystallography Open Database and relaxing it with the learned potential PET-OMat"}, "ground_state": {"method": "r²SCAN", "program": "dft", "energy_above_hull_meV_per_atom": 0, "magnetic_order": "antiferromagnetic"}, "notes_on_the_results": {"notes": ["With 2% less and more volume (steps of 0.02 in ln V), and the shape and atoms relaxed, in the same magnetic order, the pressure changes by +2.53 and −2.31 GPa, which is a bulk modulus of 121 GPa. Each 1% of volume changes a by 0.32% and c by 0.37%.", "The integral of the spin density's size, which is 0.60 μB per atom, changes by −4.46% when squeezed and by +4.49% when stretched, so d ln m/d ln V is 2.24.", "The remaining notes are on the crystal's structure and ground state.", "Only some starts reach its moments, and DFT often gives such a metal moments that the real one lacks, so this one's may not be real."]}, "run_times": {"this_property": ["r²SCAN relaxation in a fixed cell, 5 runs (14 atoms, 384 k-points, spin-polarised): from 15 s (1 step) to 28 s (3 steps) on 16 vCPUs (AMD EPYC), summing to 98 s."]}}